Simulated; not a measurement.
{"subject": "Segregation of O as an interstitial to the coincidence interface of C54 TiSi2(001) with Ta-terminated WC-type TaN(0001)", "series": ["Guests as interstitials at the coincidence interface of C54 TiSi2(001) with Ta-terminated WC-type TaN(0001), in which the guest changes", "O as an interstitial at the interfaces of TiSi2 (C54), in which the other material or the faces that meet changes"], "method": "Plane-wave PAW r²SCAN, at a cutoff of 540 eV, with no spin–orbit coupling, zero-point energy or entropy. The periodic cell has 259 sites and one guest for every 1.38 nm² of the interface, 12.6 Å from its images. Its size is fixed, and its second interface, whose atoms are held, is 13.0 Å away across the TiSi2. The learned potential PET-MAD proposed forms at the interface from 66 starts. r²SCAN relaxed 6 of those forms, mostly the likeliest to be lowest. The perfect crystal, in a cell of 96 sites, was searched likewise. The potential also started the guest on the host's sites, with that atom pushed into a hole or onto the face, and in further holes. Forms that DFT found lower from those are included. Throughout, the perfect crystal included, the guest is an added atom. It may prefer another sort of site, which isn't compared here. A guest beside a vacancy wasn't tried, and a large one may lie lower there. Nor was it tried on the sites of the TaN or inside that, where it may lie lower. Relaxations ran to 0.015 eV/Å, looser than the program's default, on 4 k-points with a Gaussian smearing of 0.25 eV. Each energy is a single point on 19 k-points, at a smearing of 0.15 eV, with a search for lower electronic states, extrapolated to no smearing. In those the program solves a few k-points and interpolates to the rest, which isn't its default, and the search's trials take a coarser mesh. The other cells' meshes are about as dense. The other methods are such single points on r²SCAN's lowest structures, scaled to their own volume of TiSi2: PBEsol (510 eV, lengths × 0.996) and RPBE (510 eV, lengths × 1.0114). Neighbours are an element's atoms up to 1.25 times as far as its nearest. A segregation energy is a form's energy less that of the guest's lowest form in the perfect crystal, so a negative one means that the interface binds it. Whether the guest would dissolve or precipitate isn't tested.", "known_errors": "In our tests on 6 cases at interfaces, twice the area moved the lowest segregation energy by 0.04 eV on average (8% of the mean size, and at most 0.11 eV), and the change in the work of separation by 0.07 eV on average (8% of the mean size, and at most 0.18 eV). Harder searches on other potentials found a form over 0.05 eV lower, in the bulk or at the interface, in none of 20 random cases, and on the faces in 4 of 20. None of those tests had a compound wire or SiO2. An added guest in a conducting compound has many forms. ", "lab_check": "Too few measurements could be compared to pass or fail our segregation energies at interfaces. Against the only one, a loosely measured enthalpy at Al's interface with Al₂O₃, r²SCAN bound the guest too weakly, by 57% of the measured size.", "clean_interface": {"method": "r²SCAN", "surface_cells_of_wire_and_partner": [7, 19], "angle_between_their_shortest_lattice_vectors_deg": 4.2, "wire_strain_percent": 0, "partner_principal_strains_percent": [-1.2, -1.8], "wire_thickness_A": 13.0, "partner_thickness_A": 11.1, "wire_atoms_in_a_full_layer": 21, "wire_atoms_added_at_the_interface": 0, "wires_outer_layers": [{"atoms": 21, "spacing_from_the_partners_first_layer_A": 2.35}], "pairs_across_the_interface": {"Si-N": {"shortest_A": 3.7}, "Si-Ta": {"shortest_A": 2.55, "within_3.37_A": {"pairs_per_nm2": 26.2, "mean_A": 2.8}}, "Ti-N": {"shortest_A": 3.95}, "Ti-Ta": {"shortest_A": 2.62, "within_3.96_A": {"pairs_per_nm2": 21.8, "mean_A": 3.23}}}, "work_of_separation_J_m2": 4.22, "work_of_parting_one_layer_within_the_wire_J_m2": 2.88, "found_by": "learned potentials' searches over translations and the number of the wire's formula units, with the lowest forms relaxed in r²SCAN. The orientation and termination were chosen, and the interface was kept sharp."}, "doubts": ["Some of these results are doubtful; see the notes after them."], "in_the_perfect_crystal": [{"form": "interstitial", "r²SCAN": {"nearest_site_of_the_clean_cell_A": 1.44, "guest_to_neighbours_A": {"Si": [1.75, 1.76], "Ti": [1.94, 2.35, 2.35]}, "guest_Voronoi_volume_A3": 9.5, "largest_move_of_the_host_A": 0.37, "guest_Bader_charge_e": -1.71}}, {"form": "interstitial", "r²SCAN": {"nearest_site_of_the_clean_cell_A": 1.26, "guest_to_neighbours_A": {"Si": [1.68, 1.68], "Ti": [2.24, 2.24]}, "guest_Voronoi_volume_A3": 9.8, "largest_move_of_the_host_A": 0.45, "guest_Bader_charge_e": -1.77, "above_the_lowest_eV": 0.04}}], "at_the_interface": [{"form": "interstitial, on the plane", "such_places_per_nm2": 0.73, "r²SCAN": {"nearest_site_of_the_clean_cell_A": 1.82, "guest_to_neighbours_A": {"Ti": [1.96], "Ta": [2.04, 2.07, 2.1], "N": [2.66]}, "guest_Voronoi_volume_A3": 11.9, "largest_move_of_the_host_A": 0.81, "guest_Bader_charge_e": -1.3, "segregation_energy_eV": -2.44}}, {"form": "interstitial, on the plane", "such_places_per_nm2": 0.73, "r²SCAN": {"nearest_site_of_the_clean_cell_A": 1.72, "guest_to_neighbours_A": {"Ti": [1.94], "Ta": [2.04, 2.05, 2.05], "Si": [2.33, 2.88], "N": [2.59]}, "guest_Voronoi_volume_A3": 10.3, "largest_move_of_the_host_A": 0.25, "guest_Bader_charge_e": -1.34, "segregation_energy_eV": -2.29}}, {"form": "interstitial, on the plane", "such_places_per_nm2": 0.73, "r²SCAN": {"nearest_site_of_the_clean_cell_A": 1.56, "guest_to_neighbours_A": {"Ta": [2.04, 2.08, 2.09], "Ti": [2.07], "Si": [2.09], "N": [2.64]}, "guest_Voronoi_volume_A3": 10.1, "largest_move_of_the_host_A": 0.65, "guest_Bader_charge_e": -1.4, "segregation_energy_eV": -1.95}}, {"form": "interstitial, on the plane", "such_places_per_nm2": 0.73, "r²SCAN": {"nearest_site_of_the_clean_cell_A": 1.71, "guest_to_neighbours_A": {"Ti": [1.93], "Ta": [2.03, 2.03, 2.09], "Si": [2.41, 2.83, 2.95], "N": [2.6]}, "guest_Voronoi_volume_A3": 10.4, "largest_move_of_the_host_A": 0.56, "guest_Bader_charge_e": -1.33, "segregation_energy_eV": -1.95}}, {"form": "interstitial, on the plane", "such_places_per_nm2": 0.73, "r²SCAN": {"nearest_site_of_the_clean_cell_A": 1.67, "guest_to_neighbours_A": {"Si": [1.96], "Ta": [2.07, 2.11, 2.21], "Ti": [2.1]}, "guest_Voronoi_volume_A3": 10.4, "largest_move_of_the_host_A": 0.57, "guest_Bader_charge_e": -1.46, "segregation_energy_eV": -1.88}}, {"form": "interstitial, on the plane", "such_places_per_nm2": 0.73, "r²SCAN": {"nearest_site_of_the_clean_cell_A": 1.59, "guest_to_neighbours_A": {"Si": [2.0], "Ta": [2.04, 2.11, 2.21], "Ti": [2.17], "N": [2.74]}, "guest_Voronoi_volume_A3": 10.9, "largest_move_of_the_host_A": 0.74, "guest_Bader_charge_e": -1.42, "segregation_energy_eV": -1.4}}], "lowest_form": {"segregation_energy_eV": {"r²SCAN": -2.44, "PBEsol": -2.18, "RPBE": -2.23}, "agreement": "The methods agree on the sign. In r²SCAN, PBEsol and RPBE the interface binds the guest. They span 0.26 eV, or 11% of the largest."}, "cohesion": {"method": "The cell is parted between its two materials by 13 Å of vacuum, with a dipole correction, and relaxed. The change in the work of separation is the guest's energy on the faces less that in its lowest form at the interface (Rice and Wang's measure), so a positive one strengthens it and a negative one embrittles it. This is ideal brittle parting, with no plasticity, and it matters only as far as the guest gathers there. r²SCAN relaxed 10 of the potential's forms on the faces. The two materials stay joined at the cell's second interface.", "lab_check": "This sort missed its lab check, of the sign of a guest's effect on adhesion. With the guest in the lowest form that counted on either face, r²SCAN (in some cases r²SCAN+rVV10) had the right sign in 12 of 13 cases where it lowers a measured adhesion, and in 6 of 11 where it raises one (3 of 11 before we found values on oxides' faces unsound, and stopped counting them). With the guest kept on the wire's face those were 9 of 13 and 9 of 11. Most of the measurements are loose, and a bare face can be far more reactive than a real one.", "doubts": ["Some of these results are doubtful; see the notes after them."], "with_the_guest_on_the_face_of_the_wire": {"form": "added, 1.1 Å beyond the outermost plane of the face of TiSi2", "r²SCAN": {"guest_to_neighbours_A": {"Si": [1.67], "Ti": [1.88]}, "largest_move_of_the_host_A": 1.4, "guest_Bader_charge_e": -1.46, "change_in_work_function_eV": 0.3, "segregation_energy_eV": -3.03}, "change_in_work_of_separation_eV_per_guest": {"r²SCAN": -0.6, "PBEsol": -0.36, "RPBE": -0.78}, "at_this_coverage": {"r²SCAN": {"J_m2": -0.07, "percent_of_the_clean_work": -1.7}}, "agreement": "The methods agree on the sign. In r²SCAN, PBEsol and RPBE it lowers the work of this parting, which isn't the easiest. They span 0.42 eV, or 54% of the largest."}, "with_the_guest_on_the_face_of_the_other_material": {"form": "added, 1.2 Å beyond the outermost plane of the face of TaN", "r²SCAN": {"guest_to_neighbours_A": {"Ta": [2.05, 2.05, 2.05], "N": [2.67]}, "largest_move_of_the_host_A": 0.03, "guest_Bader_charge_e": -1.24, "change_in_work_function_eV": -0.05, "segregation_energy_eV": -4.56}, "change_in_work_of_separation_eV_per_guest": {"r²SCAN": -2.12, "PBEsol": -2.23, "RPBE": -2.2}, "at_this_coverage": {"r²SCAN": {"J_m2": -0.25, "percent_of_the_clean_work": -5.8}}, "agreement": "The methods agree on the sign. In r²SCAN, PBEsol and RPBE it lowers the work of separation of the interface. They span 0.11 eV, or 5% of the largest."}, "notes_on_the_results": {"doubts": ["A form that counts on the faces moves three or more of the host's atoms by over 0.6 Å in this narrow cell, so its energy may depend on the coverage. ", "In r²SCAN, on the faces, the cell without the guest is magnetic, which may be an artefact.", "The clean TiSi2 parts more easily within itself, so this isn't where the joint would break, and its own atoms may also gain by staying on the other face."]}}, "structure": {"about": "The lowest form at the interface, relaxed in r²SCAN, in Å, from the guest outwards. The interface is normal to z.", "cell": [[11.873, 4.132, 0.0], [2.315, 12.397, 0.0], [0.434, 0.321, 24.169]], "atoms": "O 0.00 0.00 0.00; Ti -1.46 0.07 -1.31; Ta -1.42 -0.73 1.27; Ta 0.16 1.74 1.12; Ta 1.47 -0.85 1.23; N 0.08 0.06 2.65; Si 1.43 -2.13 -0.92; Si 1.68 1.88 -1.18; Si -1.50 2.72 -1.12; Si -1.48 -2.81 -1.04; Si -0.22 -0.77 -3.36; Ta -0.09 -3.28 1.16; Ta -2.68 1.96 1.13; Ta 3.05 1.46 1.21; Ti 3.39 -0.06 -1.28; N -2.78 0.27 2.64; Ti -0.29 1.98 -3.29; N -1.52 -2.36 2.67; N -1.17 2.67 2.61; N 1.38 -2.55 2.63; Si 2.02 0.54 -3.33; N 1.68 2.45 2.62; N 2.98 -0.17 2.67; Si -3.83 1.24 -1.13; Si -3.76 -1.62 -1.08; Ta -1.41 -0.68 4.09; Si -2.74 0.57 -3.38; Ta 0.20 1.73 4.06; Ta -4.26 -0.41 1.12; Ta 1.47 -0.89 4.09; Ti 0.67 4.19 -1.32; Ta -3.04 -3.06 1.20; Ti 2.13 -2.17 -3.34; Ta -1.09 4.32 1.12; Ta 4.33 -1.12 1.20; Ta 2.78 -3.54 1.12; Ta 1.85 4.11 1.13; Ti 0.66 -4.49 -1.28; Ti -2.62 -2.16 -3.33; Si 3.72 -2.72 -1.18; Si 3.97 2.53 -0.91; Si -0.32 -3.58 -3.39; Si 2.08 3.37 -3.37; Ta -0.14 -3.29 4.07; Ta -2.67 1.94 4.07; Ta 3.08 1.51 4.07; Si -2.65 3.35 -3.38; Si -0.34 0.57 -5.47; N 0.09 0.05 5.52; N -4.42 -2.11 2.60; N -0.25 -4.95 2.59; Ti -3.90 3.84 -1.28; N -4.04 2.90 2.64; N 0.45 5.06 2.57; N 4.22 -2.77 2.67; N 4.58 2.22 2.61; Si 4.52 -0.76 -3.44; Ti -3.81 -4.23 -1.30; Si -0.42 4.74 -3.47; Ti -0.28 -2.16 -5.49; Ta -3.02 -3.06 4.07; Ta -4.29 -0.45 4.07; Si 2.11 -0.79 -5.50; Ti 4.45 1.97 -3.43; Ta -1.75 -5.67 1.03; Ta -1.05 4.34 4.05; Ta 2.74 -3.50 4.07; Ta 1.82 4.12 4.05; Ta 4.36 -1.10 4.08; Si -1.63 -5.65 -1.54; Si -4.98 -0.83 -3.43; Si -2.63 -0.77 -5.49; Si 3.10 5.20 -1.07; Ti 2.06 1.95 -5.49; N -1.52 -2.34 5.53; N -2.80 0.27 5.53; Ta 4.70 3.90 1.19; N -1.18 2.67 5.51; N -3.12 -4.73 2.61; N 1.36 -2.56 5.53; N 1.70 2.45 5.51; N 2.98 -0.16 5.53; Si 2.11 -4.90 -3.34; Ti -5.09 1.94 -3.28; N 3.32 4.85 2.64; Ti -2.70 1.96 -5.52; Si -0.29 3.33 -5.52; Si -2.68 -4.91 -3.50; Si 4.40 -3.62 -3.37; Ta -5.93 -2.83 1.02; Si 2.06 -3.57 -5.49; Si -6.02 -2.91 -1.57; Si -2.68 -3.52 -5.53; Si -4.97 -3.62 -3.53; Si 4.43 0.57 -5.53; Ta -1.41 -0.67 6.97; Ta 0.20 1.72 6.95; Ta -1.75 -5.67 4.03; Ta 1.48 -0.89 6.98; Ti 5.82 4.03 -1.31; Si 4.39 4.66 -3.31; Ta -4.63 -5.44 1.19; Ti 2.06 6.04 -3.43; Ta 4.70 3.90 4.07; N -4.41 -2.11 5.51; Si -0.24 -4.93 -5.52; N -0.25 -4.94 5.51; N -4.05 2.88 5.52; Ti 4.47 -2.21 -5.52; Ta 3.49 6.50 1.17; N 0.44 5.07 5.50; N 4.24 -2.77 5.53; N 4.59 2.23 5.51; Si -5.11 0.58 -5.48; Si 2.01 4.67 -5.56; Ti 0.89 -0.09 -7.62; Ta -5.91 -2.84 4.04; Ta -2.68 1.94 6.97; Ta -0.13 -3.28 6.99; Si -2.76 4.67 -5.53; Ta 3.09 1.51 6.97; Ti -5.03 -2.17 -5.56; Si 4.47 3.37 -5.53; Si -1.44 1.29 -7.65; Si -1.51 -1.47 -7.61; N -3.13 -4.73 5.50; Si -3.91 -6.83 -1.08; N -6.03 -4.49 2.61; N 3.32 4.84 5.51; Si 0.85 2.64 -7.68; N 6.21 4.62 2.63; Si 0.93 -2.86 -7.61; Ta -3.02 -3.06 6.96; Ta -4.30 -0.45 6.99; Ta -4.63 -5.45 4.06; Ta -1.06 4.34 6.95; Ta 2.74 -3.50 6.98; Ta 1.82 4.12 6.96; Ta 4.36 -1.10 6.97; Si -6.10 -5.54 -1.03; N 0.09 0.03 8.37; Si 3.29 1.28 -7.63; Ta 3.44 6.51 4.06; Si 3.24 -1.51 -7.62; Ti -3.86 -0.11 -7.60; Si 5.27 6.78 -1.08; Ti -5.06 -6.33 -3.36; Ti -1.51 4.01 -7.68; Ti -2.65 -6.32 -5.59; Ti -1.47 -4.26 -7.62; N -1.52 -2.34 8.42; N -1.18 2.67 8.39; N -2.81 0.28 8.43; N 1.70 2.46 8.40; N 1.37 -2.55 8.45; N 2.98 -0.15 8.42; N -4.73 -7.11 2.64; Si -5.00 -4.98 -5.57; Si -3.93 2.65 -7.67; Si -3.83 -2.90 -7.64; Ta 6.40 6.26 1.16; Ta -1.75 -5.66 6.95; N 4.98 7.22 2.63; Ti 3.26 4.01 -7.68; Ta 4.69 3.90 6.97; Ti 4.41 6.08 -5.47; N -6.02 -4.50 5.51; Ti 3.28 -4.25 -7.64; Si 0.91 5.38 -7.70; N 6.20 4.62 5.53; Ta -5.91 -2.84 6.96; N -4.42 -2.11 8.42; N -4.06 2.87 8.41; N -0.25 -4.94 8.43; N 0.42 5.07 8.38; Ta 6.33 6.29 4.07; N 4.58 2.23 8.40; Si 5.60 2.62 -7.64; N 4.28 -2.78 8.40; Si 0.85 -1.51 -9.71; Ti -1.45 -0.11 -9.80; Ta 0.19 1.67 9.78; Si 0.98 1.27 -9.80; Ta -1.42 -0.67 9.84; Ta -4.63 -5.45 6.94; Ta 1.51 -0.85 9.88; Ta -6.26 -7.79 1.25; N -3.11 -4.72 8.36; Ta 3.44 6.51 6.97; N -4.75 -7.12 5.51; Si -1.48 -2.84 -9.69; N 3.29 4.85 8.40; Ti 3.28 -0.12 -9.73; Si -1.52 2.61 -9.82; Si -3.89 -5.66 -7.70; N 4.94 7.23 5.52; Ta -2.66 1.98 9.90; Ta 3.06 1.57 9.91; Si -3.78 1.25 -9.73; Ta -0.14 -3.27 9.99; Si -3.82 -1.52 -9.69; Si 3.20 6.72 -7.62; Ti 0.93 -4.28 -9.71; Si 3.27 2.59 -9.80; Si 3.28 -2.83 -9.78; Ti 0.92 4.01 -9.90; Ta -3.02 -3.05 9.84; Ti -6.23 -4.27 -7.65; Ta -6.25 -7.84 4.08; Ta 2.79 -3.48 9.87; Ta 1.73 4.15 9.86; Ta -1.06 4.34 9.89; Ta -4.30 -0.45 10.00; Ta 4.39 -1.15 9.90; Si 5.66 5.45 -7.61; N -6.04 -4.51 8.37; Ta 6.32 6.29 6.98; Si -1.53 -5.61 -9.75; Ti -3.91 4.01 -9.90; Ti -3.86 -4.26 -9.83; N 6.19 4.61 8.44; Si 6.83 7.45 -5.50; Ta -1.78 -5.69 9.88; Ta 5.93 1.25 9.87; Ta 4.63 3.88 9.88; Si 3.30 5.39 -9.84; Si -6.16 -2.85 -9.73; Ti 5.63 4.05 -9.71; N -4.74 -7.11 8.37; Si 0.11 -0.34 12.06; Ta -4.63 -5.41 9.76; Ti -0.16 2.15 -11.89; Si -6.18 -7.01 -7.68; Si 2.06 0.37 -11.93; N 4.94 7.26 8.39; Si -0.39 -3.62 -11.63; Ti 1.89 -2.30 -11.84; Ta -6.25 -7.85 6.97; Ta 3.47 6.53 9.86; Si -2.61 0.45 -12.05; Ti -2.65 -2.18 -11.86; Si -3.79 -6.98 -9.83; Si -4.93 -0.75 -11.63; Si 2.41 3.27 -12.06; Si -2.62 3.23 -12.03; Si 4.51 -0.63 -11.91; Ti 4.63 2.03 -11.86; Si -6.29 -5.65 -9.81; Ti -4.90 1.94 -11.83; Si -0.35 4.80 -12.05; Si 5.58 6.78 -9.81; Si 1.96 -5.07 -12.06; Si -2.69 -4.80 -12.08; Ta 6.29 6.27 9.87; Si 4.59 -3.08 12.08; Si -4.55 -3.38 12.06; Ti 1.92 6.13 -11.85; Si 4.70 4.77 -12.05; Ta -6.18 -7.87 9.87; Ti -5.13 -6.52 -11.90"}, "notes_on_the_results": {"doubts": ["In r²SCAN, at the interface, the cell without the guest is magnetic, which may be an artefact."]}, "run_times": ["relaxations with the learned potential PET-MAD, which propose the guest's sites, 4 runs (96 to 259 atoms): 152 to 1,111 s each on 16 vCPUs (AMD EPYC, Intel Xeon).", "r²SCAN relaxation, 9 runs (96 to 97 atoms): 93 to 158 s each on 8 vCPUs (AMD EPYC).", "r²SCAN single point, with a search for lower electronic states, in the DFT code, 3 runs (96 to 97 atoms): 325 to 349 s each on 8 vCPUs (AMD EPYC).", "PBEsol stresses of the perfect crystal, for its lattice, in the DFT code (6 atoms): 76 s on 16 vCPUs (AMD EPYC).", "PBEsol single point, with a search for lower electronic states, in the DFT code, 2 runs (96 to 97 atoms): 181 to 206 s each on 8 vCPUs (AMD EPYC).", "RPBE stresses of the perfect crystal, for its lattice, in the DFT code (6 atoms): 59 s on 16 vCPUs (AMD EPYC).", "RPBE single point, with a search for lower electronic states, in the DFT code, 2 runs (96 to 97 atoms): 165 to 172 s each on 8 vCPUs (AMD EPYC).", "r²SCAN relaxation, 12 runs (259 to 260 atoms): 23 to 87 s each on one H200.", "r²SCAN relaxation, 11 runs (259 to 260 atoms): 693 to 1,702 s each on 16 vCPUs (AMD EPYC, Intel Xeon).", "r²SCAN single point, with a search for lower electronic states, in the DFT code, 9 runs (259 to 260 atoms): 182 to 517 s each on one H200.", "PBEsol single point, with a search for lower electronic states, in the DFT code, 4 runs (259 to 260 atoms): 67 to 101 s each on one H200.", "RPBE single point, with a search for lower electronic states, in the DFT code, 4 runs (259 to 260 atoms): 88 to 147 s each on one H200.", "r²SCAN relaxation, 2 runs (259 to 260 atoms): 74 to 94 s each on one H100.", "r²SCAN single point, with a search for lower electronic states, in the DFT code (260 atoms): 496 s on one H100.", "PBEsol single point, with a search for lower electronic states, in the DFT code (260 atoms): 110 s on one H100.", "RPBE single point, with a search for lower electronic states, in the DFT code (260 atoms): 178 s on one H100."]}